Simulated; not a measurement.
{"material": "amorphous SiO₂/largely crystalline HfO₂ with an oxide layer of 75% Ti and 25% Sn", "family": "dipole layers between amorphous silica and largely crystalline hafnia", "design": {"dopant": "Sn", "codopant": "Ti", "share": 75}, "added_cations_1e14_per_cm2": {"Sn": 1.81, "Ti": 5.44}, "method": "Learned potentials made this structure. NEP89 quenched the two films, and PET-MAD relaxed them, and then, with every mass set to 25 u, melted the middle of the stack at 5000 K, held it at 3200 K for 4.5 ps, cooled it to 1400 K in 9 ps and then to 100 K, and relaxed it. r²SCAN at 500 eV (PAW, Γ point, dipole correction) then relaxed it for up to 12 steps, towards 0.12 eV/Å. Atoms tagged 0 stayed where the potentials put them, and those tagged 2 moved as one body. The undoped stacks' and crystalline oxides' values were calculated beforehand in the DFT code, with the same PAW files. A threshold shift is the vacuum step of a blank, which is the same stack with a layer of HfO₂, less this stack's.", "check_against_measurements": "This method missed its check: for six elements, differences between mean shifts were 0.32 V off, where 0.25 was allowed and predicting no change gives 0.44. That supports a large change's direction, and not its size. The other quantities are unchecked. No measured shift was compared for Sn. Measured with Ti alone, in other stacks: about +0.25 V for 1 nm of its oxide (Maeng et al., Applied Physics Letters 96, 082905, 2010).", "limits": "There is no silicon channel, gate metal or fixed charge, and the layer was put at the interface by hand. The potentials have no explicit long-range electrostatics. PET-MAD's energies favour large dipoles more than r²SCAN's do, so it probably exaggerates differences between layers. The slab's free faces can set its gap. The melt's height is fixed by an assumed volume for each oxide, which the added thickness mostly repeats.", "note": "This is one small glass. Its step scatters from glass to glass by 0.6 to 1.2 V, depending on the layer, so only the mean of many is a prediction. A state's shares are as the DFT code divides it among the atoms, and another division would give other shares.", "zero_of_the_shifts": "The blank only adds HfO₂ to HfO₂, which should shift nothing, yet its vacuum step lies 0.26 ± 0.05 V from that of the stack with no layer, for an unknown cause. So the zero of these shifts is unsure by about that much, and those from the blank were mostly more negative than the measured ones. This layer's mean shift is negative from the blank and positive from the stack with no layer, so the calculation doesn't show which way it moves a threshold.", "threshold_shift_of_all_cells_V": {"mean": -0.15, "standard_error": 0.065, "cells": 123, "mean_from_the_stack_with_no_layer": 0.126}, "r2SCAN": {"vacuum_step_hafnia_less_silica_eV": -1.86, "slab_gap_eV": 2.386, "highest_filled_state_shares": {"O": 0.46, "Si": 0.03, "Hf": 0.0, "Ti": 0.01, "Sn": 0.51}, "lowest_empty_state_shares": {"O": 0.53, "Si": 0.03, "Hf": 0.05, "Ti": 0.39, "Sn": 0.0}, "threshold_shift_V": 0.335, "largest_force_left_eV_per_angstrom": 2.027, "dopants": {"Sn": {"effective_coordination_number": 3.61, "oxygen_bond_angstrom": 2.034, "share_of_its_oxygens_on_Si": 0.5, "share_of_its_oxygens_on_Hf": 0.25}, "Ti": {"effective_coordination_number": 4.2, "oxygen_bond_angstrom": 1.86, "share_of_its_oxygens_on_Si": 0.35, "share_of_its_oxygens_on_Hf": 0.62}}, "Si_O_Si_bridges": 41, "oxygens_on_one_Si": 14, "O_O_bonds": 1}, "structure_from_the_learned_potentials": {"cell_angstrom": [10.5, 10.5, 29.0], "elements": "O Si Si O O O Si O O O O Si O Si Si O Si Si O O O Si Si O O O O O O O O O Si O O O Si Si O O O Si O O O O Si O Si O Si O O O O Si O O Si Si O O Si Si O O Si O Si O O O Hf O O Hf O O Hf O O O Hf Hf Hf O O Hf O O Hf O O Hf O O O Hf O O O O O O Hf Hf O O O O O O O O O O O Hf Hf O O O O O O Hf Hf O O Hf O O Hf Hf Hf O O O O Hf O Hf Hf Hf Ti O O O Sn O Ti O Ti O O O Ti O O Ti O O O O O Sn Ti O", "tags": "110111100111101011111011101101111001010000000011000001100111110010010000122122112221122122111222111111122111211212221221112122122211222221111221111111111111111111111111", "positions_angstrom": [[1.41, 2.429, 9.522], [0.271, 9.202, 8.977], [0.545, 3.571, 8.809], [2.07, 2.58, 14.826], [0.249, 4.881, 9.742], [1.556, 6.089, 11.502], [5.644, 5.805, 12.911], [4.433, 6.752, 5.222], [5.133, 9.379, 5.718], [10.473, 9.531, 12.957], [4.85, 5.495, 9.446], [1.048, 6.306, 9.966], [1.724, 4.778, 13.53], [8.955, 9.348, 6.858], [6.055, 2.793, 13.421], [5.259, 4.156, 5.278], [8.205, 8.817, 16.388], [10.416, 8.319, 14.081], [0.794, 10.097, 10.176], [7.198, 0.004, 13.106], [9.057, 4.866, 11.756], [8.358, 6.497, 8.112], [7.543, 0.638, 14.607], [6.68, 6.144, 11.691], [4.082, 1.801, 9.729], [4.256, 7.725, 7.659], [8.506, 6.472, 9.733], [3.488, 10.381, 14.649], [6.817, 6.023, 8.036], [6.132, 4.382, 13.543], [9.984, 6.943, 13.335], [6.927, 2.362, 12.125], [5.015, 0.435, 9.471], [9.848, 2.943, 7.835], [9.446, 10.3, 8.073], [6.566, 1.953, 14.744], [4.066, 5.213, 5.656], [2.715, 2.224, 10.549], [5.896, 3.523, 7.688], [5.955, 1.586, 5.763], [10.474, 4.151, 5.545], [6.244, 3.152, 6.142], [1.408, 8.662, 7.896], [2.59, 8.597, 5.655], [10.284, 9.016, 5.933], [8.441, 7.936, 7.432], [7.869, 5.43, 10.839], [8.877, 0.74, 11.214], [6.064, 0.06, 6.376], [7.864, 3.404, 5.956], [1.165, 8.214, 6.362], [2.559, 4.74, 5.208], [1.379, 4.453, 7.712], [6.349, 0.46, 10.433], [2.298, 1.014, 11.546], [1.242, 4.994, 6.16], [0.971, 6.608, 6.191], [2.45, 6.505, 9.17], [2.637, 5.01, 12.198], [7.331, 0.853, 11.683], [7.389, 10.172, 15.9], [7.144, 4.256, 9.922], [9.262, 3.897, 6.62], [3.867, 6.323, 8.449], [4.116, 9.684, 9.909], [5.434, 0.229, 7.876], [4.122, 8.143, 6.061], [0.162, 7.662, 9.697], [6.134, 4.733, 8.75], [9.126, 5.378, 7.262], [7.634, 10.082, 6.219], [3.843, 5.244, 7.255], [0.254, 2.327, 18.351], [5.522, 7.664, 21.975], [5.521, 10.387, 21.781], [2.185, 4.416, 15.814], [9.022, 7.663, 21.973], [7.274, 5.178, 23.736], [8.916, 10.103, 19.542], [3.756, 3.832, 19.863], [9.024, 10.387, 21.782], [0.271, 2.737, 23.786], [9.022, 3.885, 23.363], [8.936, 5.085, 19.663], [9.293, 4.748, 16.329], [3.771, 5.178, 23.736], [9.02, 2.413, 21.973], [3.648, 7.538, 18.35], [3.771, 7.986, 23.788], [7.271, 2.736, 23.792], [7.237, 2.37, 18.632], [0.29, 0.975, 20.091], [5.588, 0.984, 18.39], [9.023, 9.134, 23.365], [0.272, 7.986, 23.788], [0.273, 10.428, 23.739], [0.301, 1.812, 12.986], [2.043, 4.924, 19.637], [7.334, 5.066, 16.124], [9.437, 4.297, 14.347], [7.294, 6.243, 20.137], [7.311, 1.073, 20.214], [1.799, 8.919, 17.906], [0.271, 5.178, 23.736], [2.022, 3.884, 23.363], [5.791, 6.272, 16.015], [3.747, 6.331, 20.167], [4.09, 5.668, 12.386], [7.272, 10.427, 23.739], [3.683, 1.074, 20.15], [7.016, 9.228, 19.544], [9.024, 5.138, 21.779], [0.298, 3.796, 19.737], [2.023, 10.386, 21.782], [5.522, 5.138, 21.78], [5.522, 2.413, 21.976], [7.297, 3.759, 20.056], [5.522, 3.884, 23.363], [7.271, 6.549, 22.263], [3.91, 5.269, 15.822], [10.499, 2.888, 16.377], [0.202, 6.356, 20.148], [2.022, 2.412, 21.974], [8.989, 1.161, 18.252], [3.772, 2.737, 23.789], [3.772, 1.298, 22.264], [5.562, 5.028, 19.646], [7.272, 7.986, 23.79], [2.021, 5.138, 21.78], [2.022, 9.134, 23.364], [9.47, 6.23, 17.991], [0.172, 8.929, 19.812], [0.271, 6.548, 22.262], [5.523, 9.134, 23.365], [0.27, 1.298, 22.263], [2.021, 7.664, 21.972], [3.772, 10.428, 23.74], [1.886, 6.48, 18.313], [0.62, 5.56, 16.004], [2.003, 10.268, 19.6], [2.008, 1.198, 18.208], [7.271, 1.298, 22.265], [3.771, 6.549, 22.262], [3.874, 2.344, 18.408], [3.657, 1.657, 14.783], [9.156, 8.926, 17.778], [4.509, 2.35, 13.296], [0.934, 0.212, 15.703], [2.813, 9.442, 11.426], [4.101, 2.156, 16.411], [0.272, 1.65, 14.921], [2.814, 3.684, 11.263], [5.596, 10.25, 19.764], [2.171, 3.736, 17.851], [5.228, 6.302, 18.091], [7.074, 7.726, 16.552], [0.236, 7.534, 18.547], [8.828, 3.684, 18.075], [3.981, 9.169, 19.482], [0.072, 0.488, 11.874], [9.299, 8.548, 15.216], [1.39, 8.085, 14.689], [3.945, 8.125, 16.486], [5.613, 3.54, 18.206], [9.037, 1.186, 14.695], [2.396, 9.265, 15.873], [10.264, 5.192, 13.113], [5.728, 6.859, 14.092]]}, "structure_after_r2SCAN": {"cell_angstrom": [10.5, 10.5, 29.0], "elements": "O Si Si O O O Si O O O O Si O Si Si O Si Si O O O Si Si O O O O O O O O O Si O O O Si Si O O O Si O O O O Si O Si O Si O O O O Si O O Si Si O O Si Si O O Si O Si O O O Hf O O Hf O O Hf O O O Hf Hf Hf O O Hf O O Hf O O Hf O O O Hf O O O O O O Hf Hf O O O O O O O O O O O Hf Hf O O O O O O Hf Hf O O Hf O O Hf Hf Hf O O O O Hf O Hf Hf Hf Ti O O O Sn O Ti O Ti O O O Ti O O Ti O O O O O Sn Ti O", "tags": "110111100111101011111011101101111001010000000011000001100111110010010000122122112221122122111222111111122111211212221221112122122211222221111221111111111111111111111111", "positions_angstrom": [[1.358, 2.417, 9.561], [0.253, 9.231, 8.94], [0.545, 3.571, 8.809], [1.985, 2.672, 14.583], [0.235, 4.894, 9.73], [1.518, 6.137, 11.469], [5.587, 5.884, 12.852], [4.433, 6.752, 5.222], [5.133, 9.379, 5.718], [10.5, 9.726, 12.921], [4.848, 5.494, 9.453], [1.023, 6.332, 9.914], [1.637, 4.894, 13.505], [8.955, 9.348, 6.858], [6.068, 2.954, 13.453], [5.259, 4.156, 5.278], [8.288, 8.97, 16.275], [10.47, 8.473, 13.958], [0.771, 10.136, 10.148], [7.118, 0.146, 13.068], [9.056, 4.927, 11.739], [8.358, 6.497, 8.112], [7.454, 0.72, 14.566], [6.671, 6.17, 11.683], [4.021, 1.862, 9.708], [4.256, 7.725, 7.659], [8.495, 6.507, 9.739], [3.621, 10.578, 14.794], [6.817, 6.023, 8.036], [6.114, 4.551, 13.666], [10.03, 7.13, 13.176], [6.959, 2.528, 12.173], [4.978, 0.509, 9.442], [9.848, 2.943, 7.835], [9.446, 10.3, 8.073], [6.543, 2.078, 14.779], [4.066, 5.213, 5.656], [2.674, 2.245, 10.556], [5.896, 3.523, 7.688], [5.955, 1.586, 5.763], [10.474, 4.151, 5.545], [6.244, 3.152, 6.142], [1.408, 8.662, 7.896], [2.59, 8.597, 5.655], [10.284, 9.016, 5.933], [8.441, 7.936, 7.432], [7.853, 5.464, 10.809], [8.825, 0.851, 11.169], [6.064, 0.06, 6.376], [7.864, 3.404, 5.956], [1.165, 8.214, 6.362], [2.559, 4.74, 5.208], [1.379, 4.453, 7.712], [6.295, 0.64, 10.424], [2.259, 1.055, 11.591], [1.242, 4.994, 6.16], [0.971, 6.608, 6.191], [2.442, 6.508, 9.162], [2.575, 5.058, 12.16], [7.286, 1.009, 11.648], [7.253, 10.135, 15.793], [7.145, 4.266, 9.933], [9.262, 3.897, 6.62], [3.867, 6.323, 8.449], [4.096, 9.757, 9.91], [5.434, 0.229, 7.876], [4.122, 8.143, 6.061], [0.139, 7.693, 9.679], [6.134, 4.733, 8.75], [9.126, 5.378, 7.262], [7.634, 10.082, 6.219], [3.843, 5.244, 7.255], [0.178, 2.646, 18.227], [5.412, 8.001, 21.844], [5.411, 10.724, 21.651], [2.086, 4.438, 15.708], [8.911, 8.001, 21.843], [7.163, 5.515, 23.605], [8.851, 10.466, 19.446], [3.665, 4.175, 19.74], [8.914, 10.724, 21.651], [0.161, 3.074, 23.655], [8.911, 4.222, 23.232], [8.803, 5.411, 19.543], [9.255, 5.202, 16.248], [3.66, 5.515, 23.606], [8.91, 2.75, 21.843], [3.55, 7.866, 18.383], [3.661, 8.323, 23.658], [7.161, 3.073, 23.661], [7.136, 2.7, 18.468], [0.189, 1.32, 19.94], [5.484, 1.33, 18.228], [8.913, 9.471, 23.234], [0.162, 8.323, 23.657], [0.162, 10.766, 23.608], [0.126, 2.01, 12.902], [1.917, 5.231, 19.538], [7.392, 6.167, 16.043], [9.203, 4.633, 14.339], [7.188, 6.575, 19.975], [7.199, 1.393, 20.062], [1.867, 9.241, 17.788], [0.16, 5.516, 23.606], [1.912, 4.221, 23.232], [5.14, 6.775, 15.831], [3.641, 6.67, 20.032], [4.051, 5.66, 12.343], [7.161, 10.764, 23.608], [3.552, 1.444, 20.008], [6.964, 9.556, 19.333], [8.913, 5.475, 21.648], [0.138, 4.138, 19.576], [1.912, 10.724, 21.651], [5.412, 5.475, 21.649], [5.412, 2.75, 21.845], [7.22, 4.069, 19.902], [5.412, 4.222, 23.232], [7.161, 6.886, 22.132], [3.706, 5.523, 15.63], [10.525, 3.126, 16.216], [0.08, 6.694, 20.024], [1.912, 2.75, 21.843], [8.897, 1.496, 18.118], [3.662, 3.074, 23.658], [3.661, 1.635, 22.134], [5.482, 5.354, 19.52], [7.162, 8.323, 23.659], [1.911, 5.475, 21.649], [1.912, 9.471, 23.233], [9.406, 6.578, 17.872], [0.128, 9.3, 19.669], [0.161, 6.885, 22.131], [5.412, 9.472, 23.234], [0.16, 1.635, 22.132], [1.911, 8.002, 21.841], [3.661, 10.765, 23.609], [1.789, 6.81, 18.226], [0.61, 5.738, 15.921], [1.949, 10.64, 19.496], [1.911, 1.512, 18.055], [7.161, 1.636, 22.134], [3.661, 6.886, 22.131], [3.78, 2.701, 18.31], [3.6, 1.873, 14.709], [9.11, 9.2, 17.673], [4.527, 2.517, 13.268], [0.894, 0.41, 15.588], [2.751, 9.467, 11.294], [3.855, 2.707, 16.267], [0.161, 1.815, 14.806], [2.732, 3.701, 11.29], [5.579, 10.595, 19.636], [2.038, 4.033, 17.803], [5.121, 6.647, 17.958], [7.229, 7.671, 16.318], [0.166, 7.841, 18.499], [8.65, 4.062, 17.818], [3.939, 9.519, 19.402], [0.037, 0.649, 11.779], [9.356, 8.641, 15.13], [1.421, 8.248, 14.635], [3.92, 8.304, 16.356], [5.525, 3.894, 18.051], [8.953, 1.205, 14.734], [2.333, 9.516, 15.804], [10.214, 5.354, 13.062], [5.547, 7.075, 13.918]]}, "run_times": ["melt and quench of 2 cells with the learned potential PET-MAD, 64 runs (168 atoms): 2,200 to 5,316 s each on 4 vCPUs (AMD EPYC, Intel Xeon).", "r²SCAN relaxation, 128 runs (168 atoms): 105 to 1,274 s each on 16 vCPUs (AMD EPYC, Intel Xeon).", "HSE06 single point, 4 runs (168 atoms): 670 to 1,073 s each on 16 vCPUs (AMD EPYC, Intel Xeon)."]}